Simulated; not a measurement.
{"formula": "WMoSe2S2", "space_group": "P-6m2", "property": "point defect", "of": {"defect": "Re on Mo's site"}, "method": {"name": "DD-RSH-CAM supercell at one k-point, with the atoms held where r²SCAN+rVV10 left them after a search in PBEsol, and corrected for its size", "program": "VASP 6.6.1, with our DFT code for the band gap and the permittivities, and pydefect 0.10.1 for the correction", "known_error": "Seventeen donors' levels were 0.19 eV from measured ones on average, but the six deeper than 0.1 eV were 0.4 off and the worst 1.7."}, "notes": ["Charges from +3 to −1 were calculated, in a supercell of 54 atoms whose images lie 9.7 Å apart. There, at one mean-value k-point, away from Γ, VASP relaxed 18 defect structures with PBEsol, and then, with r²SCAN+rVV10, the best at each charge that the defect held. A relaxation stops, often at its first step in the second functional, once it is predicted to gain under 4 meV more in the first or 8 meV in the second, and that gain is counted. One that runs out of steps may have up to 50 meV left. The size correction (after Kumagai and Oba) uses a static permittivity of 6.1 to 14.9 by axis.", "Spin–orbit coupling is left out, though it is strong in the 5d shell of Re, so any level or spin that involves that shell is less sure."], "caution": "Some of these results are doubtful; see the notes after them.", "values": {"stable_charges": null, "transition_levels": null}, "structure": {"cell": {"a": 3.232, "c": 12.814}, "sites": [["W", "1a", 0, 0, 0], ["Mo", "1d", "1/3", "2/3", 0.5], ["Se", "2g", 0, 0, 0.3687], ["S", "2h", "1/3", "2/3", 0.1204]], "relaxed_in": "r²SCAN+rVV10", "starting_structure": "a calculated one from the Alexandria database"}, "ground_state": {"method": "r²SCAN+rVV10", "program": "our DFT code", "energy_above_hull_meV_per_atom": 13, "magnetic_order": "none"}, "notes_on_the_results": {"notes": ["VASP then ran DD-RSH-CAM on three of the defect's structures and on the perfect cell, with the atoms held. Those are the states that were stable in r²SCAN or might become so, with any other spin that lay lowest in PBEsol but that neither of the two could hold, and the hybrid hasn't tested any other charge. The valence-band top is the perfect cell's highest level, moved by r²SCAN's step from its k-point to the true top, and the gap of 1.3 eV is DD-RSH-CAM's by our DFT code. These values leave out spin–orbit coupling, which narrows the ground state's gap by 0.04 eV. DD-RSH-CAM's share of exact exchange falls from 100% at short range to 8% at long range, which is the inverse of the crystal's electronic permittivity, and is half way between at 0.4 Å. Where a band edge is made of d levels whose shell isn't full, DD-RSH-CAM's gap can be far too wide: by 1 to 3 eV in the monoxides from MnO to NiO (Liu et al., 2020, J. Phys.: Condens. Matter 32, 015502). In our tests it is 0.7 eV too wide in TiO₂, whose shell is empty, and in LiCoO₂, whose cobalt has no moment, it is 6.5 eV where HSE06 gives 4.2.", "Its levels in DD-RSH-CAM aren't settled, since not every run finished soundly.", "Counting from the valence-band top, the study from r²SCAN+rVV10's energies, in HSE06's gap of 1.3 eV, has (+1/0) shallow, about 0.049 eV from the conduction-band bottom by a hydrogen-like model.", "These further numbers aren't settled. By DD-RSH-CAM's own states, at +1 and 0, (+1/0) lies 0.08 eV below the conduction-band bottom. The energy of so spread an electron depends on the cell. At its one k-point, the perfect crystal's lowest empty level lies 0.60 eV above the conduction-band bottom, and the electron gains up to 0.16 eV by exchange with itself.", "The remaining notes are on the crystal's structure and ground state.", "At its size, the gap in r²SCAN+rVV10 is typically 20 to 40% too narrow, by our tests, and can be under half the real one."]}, "run_times": {"this_property": ["Our DFT code, r²SCAN DFPT permittivity and Born charges with their ground state (6 atoms, 300 k-points, further k-points of its own for the field's response): 25 s on 16 vCPUs (Intel Xeon).", "Our DFT code, RPA@r²SCAN dielectric matrix at one q-point with its ground state (6 atoms, 9 k-points, 1,041 empty bands, 150 eV screening cutoff): 23 s on 16 vCPUs (Intel Xeon).", "Our DFT code, DD-RSH-CAM single point, 2 runs (6 atoms, 243 k-points): 37 to 69 s each on 16 vCPUs (Intel Xeon).", "Our DFT code, DD-RSH-CAM's screened stand-in single point with band energies (6 atoms, 243 k-points, bands at 2 k-points): 50 s on 16 vCPUs (AMD EPYC).", "Our DFT code, r²SCAN single point, 2 runs (6 atoms): 3 s (98 k-points) and 6 s (432 k-points) on 4 vCPUs (AMD EPYC).", "Our DFT code, r²SCAN single point with band energies, 3 runs (6 atoms): from 6 s (300 k-points, bands at 12 k-points) to 20 s (300 k-points, bands at 124 k-points) on 4 vCPUs, summing to 35 s.", "Our DFT code, HSE06 single point with band energies (6 atoms, 243 k-points, bands at 2 k-points): 54 s on 16 vCPUs (Intel Xeon).", "Our DFT code, HSE06 single point (6 atoms, 243 k-points): 59 s on 16 vCPUs (AMD EPYC).", "Our DFT code, r²SCAN DFPT Γ-point phonons, permittivity and Born charges with their ground state (6 atoms, 300 k-points, further k-points of its own for the field's response): 19 s on 16 vCPUs (AMD EPYC).", "pydefect, finite-size charge corrections, 18 runs: 2 to 4 s each on 4 vCPUs, summing to 49 s.", "Its runs, timed or not, include those on the perfect crystal, and the semilocal search for the defect's structures."]}}